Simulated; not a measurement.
{"fragment": "Ru(dmbd)(CO)2", "formula": "RuC8H10O2", "abbreviations": {"dmbd": "2,3-dimethylbutadiene, C6H10"}, "face": "Ru(0001)", "about": "Part of a network of reactions for the thermal atomic layer deposition of Ru on itself. The slab was cut from the crystal at rev-vdW-DF2's lattice (a = 2.711, c = 4.276 Å), and is 6.4 Å thick, with its lowest 50% of atoms held. In rev-vdW-DF2's tests of this slab with Cl, CO and an adatom, a finer k-mesh than the energies' moved an energy of adsorption by up to 0.01 eV (0.5%), a wider cell (where the site was the same) by 0.01 eV (0.6%), and more held layers by 0.07 eV (3.3%), where the percentages are of those energies' mean size.", "method": "Plane-wave PAW DFT. rev-vdW-DF2 made the structures and vibrations, from starts that learned potentials proposed, and r²SCAN+rVV10, optB88-vdW and RPBE are single points on those structures. optB88-vdW is close kin to rev-vdW-DF2, so their agreement shows little, and RPBE has no dispersion, so it binds large fragments too weakly. A star marks what is adsorbed. Each fragment is alone in its cell on a clean face, where a film that grows is crowded and rough. Energies are electronic, with no zero-point energy unless they say so. The slab is Ru100, with its lowest 50 atoms held, in a cell of 1.59 nm² by 25 Å, with a dipole correction. Its k-mesh is 2×2 shifted for structures and 3×3 shifted for energies, which are extrapolated from a Gaussian smearing of 0.2 eV. Each energy had a search for lower electronic states. rev-vdW-DF2's also tested for a magnet, and the other methods have spin only where it found one. Free molecules and solids were relaxed in rev-vdW-DF2 too, in cells and meshes of their own, and each method has one cutoff for them and the slab. Atoms count as bonded within 1.22 times the sum of their covalent radii plus 0.1 Å, and hollows of different stacking aren't told apart. Wavenumbers are with the slab held still, so by the reduced mass the stretch of a bond to one of its atoms is too low, by up to about half where that atom is much the lighter.", "search": "The learned potential PET-MAD relaxed 64 starts, which were made by docking it at random sites. It then tried 32 changes to the lowest. Another learned potential relaxed 96 more starts. DFT relaxed 4 of the proposed structures.", "known_errors": ["Against 9 binding energies of H, O and small molecules on Ru, Rh and Ir, derived from measurements, the mean absolute error was 0.33 eV (29% of the mean size) in rev-vdW-DF2, 0.49 (43%) in r²SCAN+rVV10, 0.33 (29%) in optB88-vdW and 0.29 (25%) in RPBE. In rev-vdW-DF2, all of them were too strong. RPBE's error is mostly that of NH₃ and two alkanes, which it binds too weakly or not at all. In rev-vdW-DF2, 7 differences between them of over 0.2 eV (0.61 on average) were 25% off, and 100% had the right sign. So rev-vdW-DF2 missed our pass mark (0.2 eV and 25%, with differences under 50% off and 85% right in sign). Trends between faces are barely tested. No measured case had a halogen, a precursor or a large ligand, or was on Mo or a compound.", "In all 26 whole reactions that were checked against tabulated enthalpies (of metal halides, carbonyls and RuO₄), all four methods put the way from the gaseous precursor to the film too far uphill, by a mean 1.6 to 1.9 eV a molecule (47% to 57% of the mean size). Their spread doesn't show this error, and how it's shared among the steps is unknown.", "A random 75 early fragments were searched again, about three times as hard and from another seed. In rev-vdW-DF2 that found a state over 0.1 eV lower (3% of a mean formation energy) in 6 of them, by at most 0.8 eV. The larger ones among them had had about 50 to 65 starts on PET-MAD, where later ones have 112."], "first_starts_that_became_something_else_on_PET-MAD": {"RuH(CH3C(CH)C(CH2)CH3)(CO)2*": 1, "Ru(CO)2* + dmbd*": 1}, "formation_energy_eV": {"reaction": "Ru(solid) + 8 CH4(g) + 2 H2O(g) → Ru(dmbd)(CO)2* + 13 H2(g)", "rev-vdW-DF2": 6.28, "r²SCAN+rVV10": 6.97, "optB88-vdW": 6.18, "RPBE": 9.25, "range": "3.07 eV, 43% of their mean size (0.79 eV without RPBE)", "signs": "agree"}, "in_rev-vdW-DF2": {"bonded": "Ru to 3 Ru; C to 3 Ru (×2); O to 1 Ru (×2)", "bonds_to_the_slab_Å": {"Ru1–Ru(s)": [2.58, 2.63, 3.03], "C18–Ru(s)": [2.12, 2.14, 2.37], "O19–Ru(s)": [2.16], "C20–Ru(s)": [2.09, 2.32, 2.38], "O21–Ru(s)": [2.24]}, "own_bonds_Å": {"Ru1–C2": 2.19, "Ru1–C5": 2.22, "C2–C5": 1.42, "C5–C6": 1.5, "Ru1–C10": 2.24, "C5–C10": 1.45, "Ru1–C11": 2.26, "C10–C11": 1.42, "C10–C14": 1.5, "Ru1–C18": 2.05, "C18–O19": 1.27, "Ru1–C20": 2.0, "C20–O21": 1.25}, "bader_charge_e": -0.83, "bader_charges_e": {"Ru1": 0.58, "C2": -0.12, "C5": -0.06, "C6": 0.04, "C10": -0.07, "C11": -0.15, "C14": 0.03, "C18": 0.34, "O19": -1.06, "C20": 0.42, "O21": -1.08}, "work_function_eV": {"clean": 5.29, "with_it": 4.59}, "d_band_centre_of_the_bonded_atoms_when_clean_eV": -1.46, "largest_move_of_a_slab_atom_Å": 0.12, "wavenumbers_cm-1": "38 56 69 97 119 134 158 160 163 166 194 228 278 306 307 311 326 357 371 396 404 429 439 462 472 489 502 574 712 724 774 872 891 944 973 982 987 1011 1015 1175 1276 1328 1334 1365 1368 1383 1410 1417 1428 1446 1451 1469 1476 2935 2938 2998 3008 3027 3030 3037 3058 3112 3115", "poses_and_their_eV_above_it_on_the_structures_mesh": [["Ru to 3 Ru; C to 3 Ru (×2); O to 1 Ru (×2)", 0.0], ["Ru to 3 Ru; C to 1 Ru (×2)", 0.24], ["Ru to 3 Ru; C to 1 Ru (×2)", 0.33]], "structure_Å": "Ru1 0.00 0.00 2.19; C2 0.76 0.73 4.11; H3 0.74 1.80 4.29; H4 1.75 0.28 4.20; C5 -0.43 -0.01 4.36; C6 -1.61 0.65 5.02; H7 -1.59 1.73 4.85; H8 -1.55 0.48 6.11; H9 -2.57 0.26 4.67; C10 -0.46 -1.37 3.89; C11 0.71 -1.87 3.24; H12 0.64 -2.85 2.77; H13 1.71 -1.59 3.56; C14 -1.70 -2.22 3.98; H15 -2.62 -1.66 3.78; H16 -1.77 -2.65 4.99; H17 -1.65 -3.05 3.26; C18 0.74 1.81 1.57; O19 0.84 2.96 2.09; C20 -1.91 0.26 1.66; O21 -2.92 0.79 2.18; Ru(s) -1.89 -1.12 0.10; Ru(s) 0.83 -1.21 0.00; Ru(s) -0.61 1.25 0.01; Ru(s) 2.13 1.16 0.10; Ru(s) 0.78 3.61 0.03; Ru(s) -3.35 1.23 0.03"}, "run_times": ["a search for a fragment's poses with the learned potential PET-MAD (121 atoms): 446 s on 16 vCPUs (AMD EPYC).", "relaxations with a learned potential, and not DFT (121 atoms): 24 s on one shared H100.", "rev-vdW-DF2 relaxation of a slab, 5 runs (100 to 121 atoms): 82 to 727 s each on 16 vCPUs (AMD EPYC).", "rev-vdW-DF2 single point on a slab, with a search for lower electronic states, 3 runs (100 to 121 atoms): 47 to 779 s each on 16 vCPUs (AMD EPYC).", "r²SCAN+rVV10 single point on a slab, with a search for lower electronic states, 2 runs (100 to 121 atoms): 266 to 303 s each on 16 vCPUs (AMD EPYC).", "optB88-vdW single point on a slab, with a search for lower electronic states, 2 runs (100 to 121 atoms): 78 to 111 s each on 16 vCPUs (AMD EPYC).", "RPBE single point on a slab, with a search for lower electronic states, 2 runs (100 to 121 atoms): 54 to 80 s each on 16 vCPUs (AMD EPYC).", "rev-vdW-DF2 force constants of an adsorbate by finite differences in the DFT code, 4 runs (121 atoms): 886 to 1,424 s each on 16 vCPUs (AMD EPYC)."]}